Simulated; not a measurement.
{"formula": "Tl3Cu3Ta2S8", "space_group": "C2", "property": "point defect", "of": {"defect": "interstitial H"}, "method": {"name": "HSE06 supercell at one k-point, with the atoms held where r²SCAN+rVV10 left them after a search in PBEsol, and corrected for its size", "program": "VASP 6.6.1, with our DFT code for the band gap and the permittivities, and pydefect 0.10.1 for the correction", "known_error": "Hydrogen's levels were 0.09 eV from measured ones on average in eight semiconductors."}, "notes": ["Charges from +1 to −1 were calculated, in a supercell of 64 atoms whose images lie 11.7 Å apart. There, at one mean-value k-point, away from Γ, VASP relaxed twelve defect structures with PBEsol, and then, with r²SCAN+rVV10, the best at each charge that the defect held. A relaxation stops, often at its first step in the second functional, once it is predicted to gain under 4 meV more in the first or 8 meV in the second, and that gain is counted. One that runs out of steps may have up to 50 meV left. The size correction (after Kumagai and Oba) uses a static permittivity of 13.4 to 18.8 by axis.", "Only its likeliest places were calculated, so a lower one may have been missed. Only the nearest neighbours are listed, so longer bonds may be left out.", "In such a compound of Tl, HSE06's gap may be too wide as well as too narrow, and the levels' depths err with it.", "The remaining notes are on the crystal's structure and ground state.", "r²SCAN+rVV10 puts Cu's and Ag's filled d levels too high, so such a compound's gap is typically 0.6 to 1.1 eV too narrow, and can close.", "With spin–orbit coupling a gap in r²SCAN+rVV10 is usually too narrow, so it needn't be nearer the real one than the gap without."], "structure": {"cell": {"a": 19.234, "b": 5.514, "c": 7.237, "beta": 96.31}, "sites": [["Tl", "2a", 0, 0, 0], ["Tl", "4c", 0.1785, 0.5091, 0.2071], ["Cu", "2b", 0, 0.747, 0.5], ["Cu", "4c", 0.1263, 0.2452, 0.6808], ["Ta", "4c", 0.1317, 0.7449, 0.6911], ["S", "4c", 0.0383, 0.5094, 0.7564], ["S", "4c", 0.0945, 0.9798, 0.436], ["S", "4c", 0.1663, 1.0016, 0.9319], ["S", "4c", 0.2191, 0.4918, 0.6293]], "relaxed_in": "r²SCAN+rVV10", "starting_structure": "a calculated one from the Materials Project"}, "values": {"host_band_gap_eV": 2.62, "stable_charges": [1, -1], "transition_levels": [{"charges": "+1/-1", "above_valence_band_eV": 1.62, "below_conduction_band_eV": 1.0}]}, "ground_state": {"method": "r²SCAN+rVV10", "program": "our DFT code", "energy_above_hull_meV_per_atom": 0, "magnetic_order": "none"}, "notes_on_the_results": {"notes": ["VASP then ran HSE06 on four of the defect's structures and on the perfect cell, with the atoms held. Those are the states that were stable in r²SCAN or might become so, and the hybrid hasn't tested any other charge. The valence-band top is the perfect cell's highest level, moved by r²SCAN's step from its k-point to the true top, and the gap of 2.6 eV is HSE06's by our DFT code. These values leave out spin–orbit coupling, which narrows the ground state's gap by 0.22 eV.", "As the Fermi level rises through the gap, the defect's charge goes from +1 to −1. (+1/−1) lies 1.62 eV above the valence-band top and 1.00 eV below the conduction-band bottom. It takes more than one electron at once (negative U), and there the charge 0 lies 0.38 eV higher.", "Counting from the valence-band top, the study from r²SCAN+rVV10's energies, in the same gap, has (+1/−1) at 1.52 eV.", "At a charge of +1, it has 1 S at 1.37 Å. At a charge of −1, it has 1 Ta at 1.82 Å and 1 Tl at 2.15 Å."]}, "run_times": {"this_property": ["Our DFT code, r²SCAN single point (16 atoms, 30 k-points): 19 s on 4 vCPUs (AMD EPYC).", "Our DFT code, r²SCAN single point (16 atoms, 135 k-points): 12 s on 16 vCPUs (AMD EPYC).", "Our DFT code, r²SCAN single point with band energies, 2 runs (16 atoms, 30 k-points): 11 s (bands at 27 k-points) and 27 s (bands at 79 k-points) on 16 vCPUs (AMD EPYC).", "Our DFT code, HSE06 single point with band energies (16 atoms, 30 k-points, bands at 2 k-points): 3.1 min on 16 vCPUs (Intel Xeon).", "Our DFT code, r²SCAN single point with band energies (16 atoms, 48 k-points, bands at 4 k-points): 36 s on 4 vCPUs (Intel Xeon).", "Our DFT code, r²SCAN DFPT Γ-point phonons, permittivity and Born charges with their ground state (16 atoms, 48 k-points, further k-points of its own for the field's response): 2.4 min on 16 vCPUs (Intel Xeon).", "Our DFT code, r²SCAN DFPT Γ-point phonons with their ground state (16 atoms, 162 k-points): 4.1 min on 16 vCPUs (Intel Xeon).", "pydefect, finite-size charge corrections, 20 runs: 2 to 4 s each on 4 vCPUs, summing to 50 s.", "Its runs, timed or not, include those on the perfect crystal, and the semilocal search for the defect's structures."]}}